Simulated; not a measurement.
{"formula": "ZnSn2F6", "space_group": "P2_1/c", "property": "spin–orbit splittings at the band edges", "method": {"name": "r²SCAN with spin–orbit coupling", "program": "dft", "known_error": "In our tests on 11 semiconductors with no atom heavier than tellurium, r²SCAN's split-off energies were typically 5% under the measured ones (in Carrier and Wei, arXiv:cond-mat/0403409), while its gaps are usually too narrow, and its spin splittings have had only one test against measurement (Sakano et al., arXiv:1205.3005)."}, "notes": ["The bands, and so the gap, were made self-consistent with spin–orbit coupling, with no atom moved.", "The crystal has an inversion, which with time reversal keeps every level twofold, so no band's spins are split.", "Coordinates of k are in the reciprocal axes of the conventional cell.", "The remaining notes are on the crystal's structure and ground state.", "The gap of a halide in r²SCAN is typically 25 to 35% too narrow, by our tests."], "structure": {"cell": {"a": 5.561, "b": 7.785, "c": 9.165, "beta": 124.12}, "sites": [["Zn", "2a", 0, 0, 0], ["Sn", "4e", 0.2749, 0.1281, 0.7435], ["F", "4e", 0.1853, 0.11, 0.2384], ["F", "4e", 0.2889, 0.6965, 0.6062], ["F", "4e", 0.2969, 0.1322, 0.9807]], "relaxed_in": "r²SCAN", "starting_structure": "a calculated one from the Alexandria database"}, "values": {"r²SCAN_gap_without_the_coupling_eV": 4.4, "r²SCAN_gap_with_the_coupling_eV": 4.35, "valence_top_at": "near k = (0, 0.46, 0)", "conduction_bottom_at": "zone-boundary point k = (0.5, 0.5, −0.5)", "valence_spin_splitting_meV": 0, "valence_spin_splitting_coefficient_α_eV_Å": 0, "conduction_spin_splitting_meV": 0, "conduction_spin_splitting_coefficient_α_eV_Å": 0}, "ground_state": {"method": "r²SCAN", "program": "dft", "energy_above_hull_meV_per_atom": 19, "magnetic_order": "none"}, "notes_on_the_results": {"notes": ["Without the coupling, neither edge is a threefold level that lies clear of the other bands, so no split-off energy is given."]}, "run_times": {"this_property": ["r²SCAN+SOC single point with band energies (18 atoms, 36 k-points, with a search for the band edges over many further k-points): 17 s on 16 vCPUs (AMD EPYC)."]}}